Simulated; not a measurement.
{"material": "amorphous Ti₀.₆Ga₀.₄O₁.₁N₀.₄₇ on GaN", "family": "amorphous insulators on GaN and silicon carbide", "design": {"channel": "GaN", "host": "Ti", "guest": "Ga", "share": 0.4, "nitrogen": 0.3}, "what": "one cell of amorphous Ti₀.₆Ga₀.₄O₁.₁N₀.₄₇", "formula": "Ga18Ti27N22O48", "method": "Quenched from the melt with the learned potential PET-MAD, which also gave the vibrations, and relaxed with its cell in r²SCAN (our DFT code). The gap with vibrations is from one snapshot, so its difference from the gap at rest is noisy. A gap is at Γ. It passes over one filled level for every 20 anions, and up to as many empty ones that are spread over fewer than ten atoms. The optical permittivity is from r²SCAN in VASP.", "check_against_measurements": {"summary": "Barriers for holes were compared with 18 photoemission values from three groups, mostly of simple oxides on GaN. A change of insulator within one group's values was 0.63 eV off, against 1.03 eV for predicting no change, but among the metal oxides alone it was hardly better than predicting no change. Barriers for electrons failed the same check (1.6 eV off, no better than no change), and oxynitrides, the interface's own dipole and the other properties are unchecked.", "properties": {"barrier for holes": {"bar": "missed, with an error in a change of 0.63 eV, where 0.5 was allowed and predicting no change gives 1.03", "least_change_taken_as_resolved": "0.65 eV"}}, "failed": {"barrier for electrons": "an error in a change of 1.63 eV, against a bar of 0.50 and 1.60 for predicting no change"}}, "known_limit": "Against 12 measured cases on GaN and SiC, ten of this method's conduction edges were within about 0.8 eV, as often high as low. MgO's was about 3 eV too low, and that of an oxide of Al and Ti 1.5 eV too high. So a change in the barrier for electrons between insulators was no better than predicting none.", "caveats": ["By our own rule, a cell is partly crystallised if its cations' strongest Bragg peak is over half a perfect crystal's. Glassy ones have 0.15 to 0.4 of it, and some lie between.", "The hybrid's gaps of these glasses can miss those of real films by about 2 eV either way. Silica's is 9.9 eV against a measured 8.9 (Afanas'ev and Stesmans, 2000), and MgO's barriers on GaN are 2.3 eV for holes and 0.1 for electrons, against a measured 1.2 and 2.8 (Supardan and colleagues, 2019)."], "quench_ps": 14.7, "partly_crystallised": false, "density_g_cm3": 4.281, "optical_permittivity_zz": 5.599, "gap_ev": {"r2scan": 2.628, "hse06": 3.623, "dielectric_dependent_pbe0": 3.776, "dielectric_dependent_pbe0_with_vibrations": 3.57}, "cations": {"Ga": {"anions_around": 4.278, "median_bond_angstrom": 1.918}, "Ti": {"anions_around": 5.259, "median_bond_angstrom": 1.952}}, "largest_force_left_ev_angstrom": 0.022, "structure_from_learned_potential": {"lattice_angstrom": [[11.228, 0.0, 0.0], [0.0, 11.228, 0.0], [0.0, 0.0, 11.228]], "sites_fractional": [["N", 0.237, 0.0252, 0.9019], ["Ga", 0.385, 0.2354, 0.6234], ["N", 0.6147, 0.1924, 0.9894], ["N", 0.078, 0.2083, 0.0842], ["Ti", 0.1118, 0.2993, 0.2154], ["O", 0.6462, 0.7048, 0.1864], ["Ti", 0.1246, 0.9771, 0.3175], ["Ti", 0.999, 0.6252, 0.9311], ["Ti", 0.5479, 0.0223, 0.4701], ["O", 0.8475, 0.7669, 0.7228], ["O", 0.3465, 0.2981, 0.4764], ["Ga", 0.9491, 0.4697, 0.716], ["O", 0.1273, 0.9791, 0.4901], ["Ti", 0.7562, 0.0788, 0.9747], ["O", 0.694, 0.5237, 0.3381], ["Ti", 0.725, 0.6031, 0.0734], ["Ga", 0.8483, 0.0579, 0.4456], ["Ti", 0.339, 0.3571, 0.8669], ["N", 0.9241, 0.1539, 0.5722], ["Ti", 0.3815, 0.908, 0.9822], ["N", 0.4754, 0.9644, 0.8465], ["N", 0.71, 0.7351, 0.4842], ["O", 0.3492, 0.6307, 0.7189], ["O", 0.8796, 0.9656, 0.017], ["O", 0.2897, 0.0933, 0.6492], ["Ti", 0.4611, 0.6223, 0.8631], ["O", 0.3947, 0.3294, 0.0344], ["N", 0.569, 0.3981, 0.5362], ["Ti", 0.566, 0.7506, 0.5604], ["N", 0.7731, 0.2555, 0.2053], ["O", 0.0096, 0.4559, 0.5567], ["Ti", 0.0636, 0.5951, 0.4738], ["N", 0.3864, 0.0498, 0.4185], ["O", 0.2215, 0.0988, 0.2764], ["O", 0.1705, 0.4497, 0.1245], ["O", 0.6166, 0.6102, 0.931], ["O", 0.8371, 0.6359, 0.946], ["Ga", 0.6577, 0.4359, 0.6785], ["Ti", 0.3549, 0.2131, 0.3426], ["N", 0.1268, 0.6121, 0.3214], ["O", 0.5132, 0.4835, 0.7525], ["Ti", 0.3816, 0.9786, 0.2536], ["Ti", 0.7686, 0.6764, 0.3297], ["N", 0.6925, 0.1144, 0.4257], ["Ga", 0.6645, 0.146, 0.2603], ["Ga", 0.2916, 0.5868, 0.3464], ["Ti", 0.3989, 0.5025, 0.6215], ["O", 0.0792, 0.6569, 0.0762], ["O", 0.3107, 0.6375, 0.1706], ["O", 0.9459, 0.0432, 0.3045], ["N", 0.8899, 0.9142, 0.5215], ["Ga", 0.2122, 0.143, 0.0158], ["O", 0.0725, 0.2624, 0.3789], ["O", 0.3375, 0.8231, 0.5515], ["Ti", 0.8048, 0.4037, 0.2577], ["Ga", 0.4778, 0.1965, 0.087], ["O", 0.7868, 0.5324, 0.7181], ["O", 0.0738, 0.7237, 0.572], ["O", 0.2026, 0.832, 0.7455], ["O", 0.8265, 0.3405, 0.4268], ["Ga", 0.7367, 0.3015, 0.0424], ["Ga", 0.6017, 0.1916, 0.8139], ["O", 0.3548, 0.0777, 0.0857], ["Ga", 0.0274, 0.556, 0.1953], ["Ti", 0.3262, 0.4619, 0.1262], ["N", 0.8539, 0.2142, 0.9424], ["N", 0.9947, 0.9997, 0.7786], ["N", 0.4982, 0.1793, 0.2537], ["O", 0.8611, 0.602, 0.1977], ["Ti", 0.2392, 0.7248, 0.6298], ["O", 0.3083, 0.3882, 0.6898], ["Ti", 0.8692, 0.7635, 0.5572], ["O", 0.9731, 0.4036, 0.2277], ["Ti", 0.9677, 0.3, 0.4909], ["Ga", 0.3565, 0.0742, 0.7984], ["N", 0.9706, 0.3125, 0.7657], ["O", 0.4167, 0.4898, 0.2983], ["O", 0.911, 0.6489, 0.4258], ["O", 0.5732, 0.9201, 0.598], ["O", 0.2812, 0.3155, 0.2336], ["Ti", 0.1942, 0.7588, 0.1573], ["N", 0.5865, 0.7261, 0.7249], ["Ga", 0.6257, 0.8695, 0.1975], ["Ga", 0.2876, 0.9792, 0.5313], ["O", 0.2269, 0.8384, 0.0237], ["Ga", 0.6558, 0.2481, 0.5339], ["N", 0.7197, 0.05, 0.8083], ["Ga", 0.0058, 0.0037, 0.6111], ["O", 0.7053, 0.0141, 0.154], ["O", 0.9834, 0.4518, 0.9769], ["N", 0.4348, 0.2263, 0.7981], ["O", 0.5408, 0.9136, 0.3349], ["Ti", 0.6112, 0.9126, 0.7744], ["O", 0.4744, 0.8985, 0.1216], ["O", 0.3554, 0.5155, 0.9438], ["Ti", 0.8966, 0.9393, 0.1843], ["O", 0.7178, 0.8338, 0.8884], ["O", 0.419, 0.754, 0.9334], ["O", 0.0464, 0.8719, 0.1977], ["N", 0.711, 0.2752, 0.7041], ["Ti", 0.7235, 0.6762, 0.8093], ["O", 0.4815, 0.6177, 0.4993], ["N", 0.2575, 0.8709, 0.282], ["Ga", 0.8789, 0.8876, 0.8494], ["O", 0.2553, 0.5789, 0.5157], ["O", 0.1993, 0.2876, 0.8985], ["Ga", 0.5479, 0.4945, 0.402], ["O", 0.5246, 0.1496, 0.5827], ["O", 0.0451, 0.5811, 0.7847], ["N", 0.7033, 0.4508, 0.1005], ["Ti", 0.8609, 0.1912, 0.7472], ["O", 0.8029, 0.8376, 0.2648], ["Ti", 0.1215, 0.9099, 0.8572], ["Ti", 0.0107, 0.304, 0.9367], ["O", 0.0084, 0.7951, 0.91]]}, "structure_after_r2scan": {"lattice_angstrom": [[10.966, 0.26, -0.031], [0.26, 11.716, -0.153], [-0.031, -0.153, 10.947]], "sites_fractional": [["N", 0.2286, 0.0211, 0.9242], ["Ga", 0.3712, 0.2229, 0.6342], ["N", 0.6199, 0.2028, 0.9948], ["N", 0.0787, 0.2271, 0.0882], ["Ti", 0.1074, 0.3021, 0.2336], ["O", 0.6459, 0.7012, 0.1751], ["Ti", 0.1131, 0.946, 0.3159], ["Ti", 0.0047, 0.6197, 0.9325], ["Ti", 0.5514, 0.0322, 0.4553], ["O", 0.8562, 0.7502, 0.7145], ["O", 0.3309, 0.3275, 0.5161], ["Ga", 0.9459, 0.4793, 0.7043], ["O", 0.1272, 0.973, 0.4917], ["Ti", 0.7609, 0.0824, 0.9658], ["O", 0.7034, 0.529, 0.3358], ["Ti", 0.7293, 0.5988, 0.0619], ["Ga", 0.8528, 0.0542, 0.4499], ["Ti", 0.3317, 0.3578, 0.8765], ["N", 0.926, 0.1456, 0.5808], ["Ti", 0.3832, 0.8883, 0.9729], ["N", 0.4684, 0.9624, 0.8453], ["N", 0.6961, 0.7514, 0.4602], ["O", 0.3626, 0.625, 0.7116], ["O", 0.8824, 0.9642, 0.0085], ["O", 0.2871, 0.0874, 0.6548], ["Ti", 0.4502, 0.6028, 0.8627], ["O", 0.3951, 0.3368, 0.0482], ["N", 0.5559, 0.4202, 0.5338], ["Ti", 0.5456, 0.7726, 0.5346], ["N", 0.7953, 0.2541, 0.2056], ["O", 0.0088, 0.4635, 0.5435], ["Ti", 0.0732, 0.6016, 0.4771], ["N", 0.3726, 0.0607, 0.4033], ["O", 0.1886, 0.0445, 0.2241], ["O", 0.1881, 0.4415, 0.1662], ["O", 0.6172, 0.6092, 0.9173], ["O", 0.838, 0.6354, 0.9363], ["Ga", 0.6489, 0.4378, 0.6831], ["Ti", 0.3887, 0.2306, 0.3742], ["N", 0.1394, 0.6296, 0.3251], ["O", 0.503, 0.4624, 0.768], ["Ti", 0.3644, 0.9712, 0.2474], ["Ti", 0.7699, 0.6765, 0.315], ["N", 0.6975, 0.1151, 0.4247], ["Ga", 0.6847, 0.1506, 0.2563], ["Ga", 0.3167, 0.6109, 0.3528], ["Ti", 0.3765, 0.4725, 0.6149], ["O", 0.103, 0.6375, 0.0731], ["O", 0.3317, 0.6408, 0.1742], ["O", 0.9395, 0.03, 0.2981], ["N", 0.8865, 0.9143, 0.5237], ["Ga", 0.2029, 0.1141, 0.0666], ["O", 0.0525, 0.2506, 0.3898], ["O", 0.3514, 0.8305, 0.5515], ["Ti", 0.8074, 0.3994, 0.2609], ["Ga", 0.4818, 0.2074, 0.1019], ["O", 0.7769, 0.5351, 0.7081], ["O", 0.0975, 0.7245, 0.5784], ["O", 0.2274, 0.8276, 0.7635], ["O", 0.8073, 0.3342, 0.4497], ["Ga", 0.7495, 0.3014, 0.0409], ["Ga", 0.5967, 0.1987, 0.8173], ["O", 0.3724, 0.0891, 0.1055], ["Ga", 0.0403, 0.5578, 0.2022], ["Ti", 0.3393, 0.4745, 0.1326], ["N", 0.8623, 0.2109, 0.9296], ["N", 0.9993, 0.9706, 0.7829], ["N", 0.5233, 0.2167, 0.2703], ["O", 0.8733, 0.6184, 0.1847], ["Ti", 0.2574, 0.7303, 0.6346], ["O", 0.2815, 0.412, 0.723], ["Ti", 0.8472, 0.7711, 0.5472], ["O", 0.976, 0.4225, 0.2552], ["Ti", 0.961, 0.2962, 0.5134], ["Ga", 0.3425, 0.0767, 0.8184], ["N", 0.9604, 0.3238, 0.7414], ["O", 0.4154, 0.4712, 0.2928], ["O", 0.9135, 0.6625, 0.4271], ["O", 0.5651, 0.9392, 0.5883], ["O", 0.2676, 0.2603, 0.2719], ["Ti", 0.1997, 0.7486, 0.1627], ["N", 0.5884, 0.7381, 0.6958], ["Ga", 0.6261, 0.8685, 0.1909], ["Ga", 0.2914, 0.9811, 0.5262], ["O", 0.2265, 0.8349, 0.0327], ["Ga", 0.6575, 0.2649, 0.5185], ["N", 0.7056, 0.0543, 0.8045], ["Ga", 0.0057, 0.9939, 0.6177], ["O", 0.7042, 0.0173, 0.1469], ["O", 0.9905, 0.4483, 0.9805], ["N", 0.4235, 0.22, 0.8014], ["O", 0.5382, 0.922, 0.3299], ["Ti", 0.6075, 0.92, 0.7664], ["O", 0.4712, 0.8881, 0.1173], ["O", 0.3473, 0.5185, 0.9548], ["Ti", 0.8885, 0.9319, 0.1762], ["O", 0.7176, 0.835, 0.8746], ["O", 0.4206, 0.7461, 0.9203], ["O", 0.0372, 0.8473, 0.2011], ["N", 0.6973, 0.2786, 0.7002], ["Ti", 0.7148, 0.6807, 0.7934], ["O", 0.4686, 0.6534, 0.4319], ["N", 0.2634, 0.8533, 0.2945], ["Ga", 0.8849, 0.867, 0.8435], ["O", 0.265, 0.5689, 0.5185], ["O", 0.1916, 0.295, 0.8936], ["Ga", 0.5507, 0.5101, 0.3956], ["O", 0.508, 0.1797, 0.538], ["O", 0.0492, 0.5742, 0.7833], ["N", 0.727, 0.4503, 0.0993], ["Ti", 0.8555, 0.2072, 0.743], ["O", 0.7899, 0.8384, 0.2526], ["Ti", 0.1261, 0.8974, 0.8731], ["Ti", 0.021, 0.3072, 0.9342], ["O", 0.0142, 0.7815, 0.9181]]}, "run_times": ["r²SCAN and HSE06 on the channel's crystal in our DFT code (4 atoms): 11 s on 16 vCPUs (Intel Xeon).", "melt, quench and vibrations of the glass with PET-MAD, 6 runs (115 atoms): 1,394 to 2,117 s each on 4 vCPUs (AMD EPYC, Intel Xeon).", "r²SCAN relaxation of the glass in our DFT code, 6 runs (115 atoms): 445 to 1,252 s each on 16 vCPUs (AMD EPYC, Intel Xeon).", "levels of the glass in our DFT code, once with HSE06 and twice with dielectric-dependent PBE0, 6 runs (115 atoms): 505 to 1,079 s each on 16 vCPUs (AMD EPYC, Intel Xeon).", "melt and quench of the insulator on the channel with PET-MAD, 10 runs (299 atoms): 1,449 to 1,948 s each on 16 vCPUs (AMD EPYC).", "r²SCAN relaxation of the stack in our DFT code, 10 runs (389 atoms): 359 to 1,301 s each on 16 vCPUs (AMD EPYC, Intel Xeon)."]}